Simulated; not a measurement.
{"formula": "BaCdCoF6", "space_group": "P-31c", "property": "a calculation that gave no result", "of": {"calculation": "a search for hops corrected by DFT", "settings": {"ion": "F", "by": "interstitial", "directions": 1}}, "method": {"name": "a search for hops corrected by DFT, for the crystal as relaxed in r²SCAN+U (U = 2.3 eV on Co)", "program": "UPET 0.3.1, and the DFT code"}, "notes": ["The remaining notes are on the crystal's structure and ground state.", "In our tests on five chlorides and bromides, the gap in r²SCAN with a U was up to 1.5 eV too narrow. We have tested no fluoride, whose gap may be several eV too narrow.", "r²SCAN+U can choose the wrong magnetic order, or give one to a crystal that really has none."], "caution": "Some of these results are doubtful; see the notes after them.", "structure": {"cell": {"a": 5.664, "c": 10.966}, "sites": [["Ba", "2b", 0, 0, 0], ["Cd", "2c", "1/3", "2/3", 0.25], ["Co", "2d", "2/3", "1/3", 0.25], ["F", "12i", 0.0237, 0.3762, 0.6457]], "relaxed_in": "r²SCAN+U (U = 2.3 eV on Co)", "starting_structure": "a calculated one from the Alexandria database"}, "ground_state": {"method": "r²SCAN+U", "program": "dft", "energy_above_hull_meV_per_atom": 52, "magnetic_order": "ferromagnetic", "kind_of_order_is_decided_in_this_method": false}, "notes_on_the_results": {"notes": ["Those differ slightly, which adds to the error of any difference between the runs, and can by itself fail a check.", "No barrier is given for interstitial F, since one candidate hop's saddle wasn't reached or wasn't sought, and the learned potential's rough energy halfway along it, 0.03 eV in this supercell, leaves open that this hop gives a lower path, once 0.05 eV is allowed for that energy's error. The search ran in the learned potential PET-OMat, in a supercell of 54 atoms that repeats every 9.8 Å, with the crystal's lattice held. The interstitial is made by adding F⁻, against a uniform background charge. As the potential relaxes it in this supercell, without DFT, the interstitial can rest in several forms. Form A is a pair of F atoms 2.72 Å apart that share one F site. Form B, which is as low, is spread out, with 3 F atoms off their sites in place of 2, whose sites span 2.95 Å. Form C, which is 0.15 eV higher, is at (0.07, 0.15, 0.25), with 1 Cd at 2.33 Å, 2 Ba at 2.62 Å and 4 F at 2.61 to 2.76 Å. In r²SCAN+U, form A is the lowest, and form B is as low and form C is 0.20 eV higher. Energies are counted from the interstitial's lowest form, and the potential's values, in the same supercell, are in brackets. Those values, all of the potential's other figures below and the lengths of the hops come from structures that the potential relaxed and DFT didn't. The interstitial's hops calculated in r²SCAN+U are one from form B to form B, in which 5 atoms move together, by 2.02, 1.35, 1.35, 0.75 and 0.75 Å, with its saddle at 0.18 eV (0.15); one from form A to form B, of 1.40 Å, at 0.19 eV (0.07). The potential's own energies, on structures that it relaxed and DFT didn't, give 0.15 eV in this supercell. Taken as they stand, DFT's give a path in the ab plane at 0.17 eV. That figure is at best an upper limit, and doesn't count as a value. In the supercell the potential has 0.15 eV for the saddle that limits its own easiest path, and on the same structures, with no atom moved, a second potential, MACE-MPA-0, has 0.12 eV.", "The remaining notes are on the crystal's structure and ground state.", "The magnetic order is undecided, since the lowest states are too close to rank with confidence."]}, "run_times": {"this_calculation": ["The learned potential PET-OMat, relaxations and nudged elastic bands for an interstitial's hops, then single points of the smaller cell in MACE-MPA-0 (55 atoms, at least 7 paths, minima and saddles relaxed again with 325 atoms): 6.8 min on 16 vCPUs (Intel Xeon).", "The learned potential PET-OMat, finite-difference Hessian to precondition DFT's steps, 5 runs (55 atoms): 37 to 39 s each on 4 vCPUs (AMD EPYC), summing to 3.1 min.", "r²SCAN+U single point, 13 runs (55 atoms, 1 k-point, spin-polarised, charged cell): 97 s to 7.3 min each on 4 vCPUs (Intel Xeon), summing to 38 min.", "r²SCAN+U single point (55 atoms, 1 k-point, spin-polarised, charged cell): 56 s on 16 vCPUs (AMD EPYC).", "r²SCAN+U single point, 2 runs (55 atoms, 1 k-point, spin-polarised, charged cell): 8.7 to 8.9 min each on 4 vCPUs (Intel Xeon).", "Together these used 6.0 vCPU-hours."]}}